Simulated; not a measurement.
{"formula": "VPt3", "space_group": "I4/mmm", "property": "surface energy and work function", "of": {"face": "(1 0 1)", "terminations": ["Pt, with Pt at 0.87 Å and V at 1.74 Å beneath it as cut", "Pt, with V at 0.87 Å beneath it as cut"]}, "method": {"name": "r²SCAN on a slab", "program": "dft", "known_error": "In our r²SCAN tests on four faces of Fe and Ni, work functions were 0.25 to 1.0 eV too low, and Fe's mean surface energy matched measurement; other magnets' are untested."}, "notes": ["The slab was started in the crystal's magnetic order, and no other was tried at the face.", "The surface stress is rough: in our test on one face of a metal, it went from 0.8 to 1.9 N/m with the mesh and the thickness.", "The moments are sizes, for each element's outermost atoms, however deep those lie. Each is within a sphere whose radius is about 0.4 of its atom's shortest bond, so a change in that bond at the face changes the value by that alone.", "The cut breaks 35.3 Pt–Pt (2.73 to 2.76 Å) and 23.5 V–Pt (2.73 to 2.76 Å) bonds per nm², for the two new faces together.", "The slab's two sides differ, so its energy and stress are their means, and any pair of numbers is in the order of the terminations.", "The slab is bare and stoichiometric. A learned potential (PET-OMat) chose its cut and starting positions, from which r²SCAN relaxed it, with its middle held. A reconstruction may have been missed, and no other thickness was tried.", "The values leave out spin–orbit coupling.", "The remaining notes are on the crystal's structure and ground state.", "r²SCAN can give a metal moments that are too large, or that the real one lacks, and can choose the wrong order."], "values": {"mean_surface_energy_J_per_m2": 2.6, "work_function_eV": [5.23, 4.78], "mean_tensile_surface_stress_averaged_over_directions_N_per_m": 2.5, "outer_atoms_move_out_from_slab_middle_A": [{"Pt": -0.14}, {"Pt": -0.08}], "moment_within_spheres_of_topmost_atoms_μB": [{"V": 1.17}, {"V": 1.82}], "their_moment_within_spheres_in_the_crystal_μB": [{"V": 1.37}, {"V": 1.37}]}, "structure": {"cell": {"a": 3.861, "c": 7.91}, "sites": [["V", "2a", 0, 0, 0], ["Pt", "2b", 0, 0, 0.5], ["Pt", "4d", 0, 0.5, 0.25]], "relaxed_in": "r²SCAN", "starting_structure": "a measured one from the Crystallography Open Database", "slab": {"atoms": 24, "thickness_A": 10.4, "surface_cell": {"a": 4.81, "b": 7.27, "gamma": 103.5}}}, "ground_state": {"method": "r²SCAN", "program": "dft", "energy_above_hull_meV_per_atom": 0, "magnetic_order": "antiferromagnetic"}, "notes_on_the_results": {"notes": ["Another cut of this face gives 2.48 J/m², as the mean of its two sides.", "Another cut of this face gives 2.36 J/m²."]}, "run_times": {"this_property": ["The learned potential PET-OMat, first guess at the structure, which DFT may not use (8 atoms): 8 s on 4 vCPUs (AMD EPYC).", "The learned potential PET-OMat, screening and relaxations of candidate slabs, 3 runs (at most 96 atoms): from 32 s (1 face) to 2.4 min (13 faces) on 16 vCPUs (AMD EPYC), summing to 3.5 min.", "r²SCAN relaxation in a fixed cell, 5 runs (24 atoms, spin-polarised, cell with vacuum): from 1.9 min (56 k-points, 4 steps) to 4.3 min (40 k-points, 5 steps) on 16 vCPUs, summing to 16 min.", "r²SCAN single point, 8 runs (spin-polarised): from 40 s (8 atoms, 1,700 k-points) to 3.9 min (24 atoms, 96 k-points, cell with vacuum) on 16 vCPUs (AMD EPYC), summing to 17 min.", "Together these used 9.7 vCPU-hours.", "These runs were for 5 cuts of its faces together."]}}